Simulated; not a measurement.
{"formula": "Cs2TlMoCl6", "space_group": "Fm-3m", "property": "relaxed structure and formation energy", "method": {"name": "r²SCAN+U+rVV10 (U = 2.7 eV on Mo)", "program": "our DFT code", "known_error": "On oxides and halides with a U in our tests, it missed measured formation enthalpies by 0.03 eV per atom and volumes by 2% on average. Its competing phases and elements may have used any of our builds. Put on one zero, their energies agreed within 0.13 meV per atom in nine of ten, but about one magnetic run in fifty ended in another state."}, "notes": ["A learned potential took the relaxation's first steps, and DFT finished it. No distortion of lower symmetry was looked for, except any that an order of spins or orbitals brings, so the crystal may be unstable against one.", "The values with spin–orbit coupling rest on a further run, with no atom moved and the spins started along c. All the others leave it out. In our tests on six compounds, our DFT code and VASP differed by 0.01 eV per atom on average in the coupling's effect on the formation energy.", "The hull is built from a list of measured and predicted phases of these elements, in the same method. Most of those were relaxed by a learned potential and then loosely by DFT, which in a few left the potential's cell as it was.", "The energies of the metals with a U, and of O₂, F₂ and Cl₂, each have a shift that is fitted to measured formation enthalpies.", "The formation energy is relative to bcc Cs, hcp Tl, Mo's fitted energy and Cl₂'s fitted energy.", "Our list of phases has no other structure of this formula, so none was compared.", "Its gap is called direct or indirect in the zone of the magnetic cell, which is twice as large as the crystal's primitive cell and folds its bands.", "r²SCAN+U+rVV10 can choose the wrong magnetic order, or give one to a crystal that really has none."], "caution": "Some of these results are doubtful; see the notes after them.", "structure": {"cell": {"a": 10.876}, "sites": [["Cs", "8c", 0.25, 0.25, 0.25], ["Tl", "4a", 0, 0, 0], ["Mo", "4b", 0.5, 0.5, 0.5], ["Cl", "24e", 0.2735, 0, 0]], "relaxed_in": "r²SCAN+U+rVV10 (U = 2.7 eV on Mo)", "before_relaxation": {"source": "a calculated one from the Alexandria database", "space_group": "Fm-3m", "cell": {"a": 11.079}, "sites": [["Cs", "8c", 0.25, 0.25, 0.25], ["Tl", "4a", 0, 0, 0], ["Mo", "4b", 0.5, 0.5, 0.5], ["Cl", "24e", 0.2774, 0, 0]]}}, "values": {"formation_energy_eV_per_atom": -1.726, "energy_above_hull_meV_per_atom": 9, "band_gap_eV": 3.68, "gap_is_direct": true, "least_direct_gap_eV": 3.68, "density_g_per_cm3": 4.02, "volume_Å3_per_atom": 32.17, "magnetic_order": "antiferromagnetic", "kind_of_order_is_decided_in_this_method": true, "net_moment_μB_per_formula_unit": 0.0, "formation_energy_with_spin_orbit_eV_per_atom": -1.708, "band_gap_with_spin_orbit_eV": 3.42, "dimensions_of_bonding": 3, "is_polar": false, "nearest_neighbours_Å": {"Mo–Cl": 2.46, "Tl–Cl": 2.97, "Cs–Cl": 3.85}, "neighbours": {"Cs": "12 Cl at 3.85 Å [CsCl₁₂ cuboctahedron]", "Tl": "6 Cl at 2.97 Å [TlCl₆ octahedron]", "Mo": "6 Cl at 2.46 Å [MoCl₆ octahedron]", "Cl": "1 Mo at 2.46 Å, 1 Tl at 2.97 Å (Mo–Cl–Tl 180°) and 4 Cs at 3.85 Å"}, "lowest_mixture_of_other_formulas": [{"formula": "Cs3Mo2Cl9", "space_group": "P6_3/mmc", "share_of_atoms": 0.7, "formation_energy_eV_per_atom": -1.822, "structure_is_from": "the Materials Project"}, {"formula": "TlCl", "space_group": "Pm-3m", "share_of_atoms": 0.2, "formation_energy_eV_per_atom": -1.158, "structure_is_from": "the Materials Project"}, {"formula": "CsCl", "space_group": "Pm-3m", "share_of_atoms": 0.1, "formation_energy_eV_per_atom": -2.285, "structure_is_from": "the Materials Project"}], "energy_above_that_mixture_meV_per_atom": 9}, "notes_on_the_results": {"notes": ["Through its 6 Cl, Tl shares corners with 6 Mo. Through its 6 Cl, Mo shares corners with 6 Tl. That count leaves out Cs.", "Occupations of the d shells' natural orbitals, out of 1 for each spin, with U = 2.7 eV on Mo: Mo, majority 0.99 × 3, 0.36 × 2 and minority 0.29 × 2, 0.10 × 3.", "The gap in r²SCAN+U+rVV10 may be too narrow, but a U on Mo or W can also open a gap in a crystal that is really a metal."]}, "run_times": {"relaxation_and_ground_state": ["The learned potential PET-MAD, first guess at the structure, which DFT may not use (10 atoms): 11 s on 4 vCPUs (AMD EPYC).", "Our DFT code, r²SCAN+U+rVV10 single point, 3 runs (10 atoms, spin-polarised): from 10 s (3×3×3 k-mesh, light settings) to 13 s (4×4×4 k-mesh, light settings) on 4 vCPUs (Intel Xeon), summing to 35 s.", "Our DFT code, r²SCAN+U+rVV10 single point, 2 runs (20 atoms, 32 k-points, spin-polarised, light settings): 10 to 13 s each on 16 vCPUs (Intel Xeon).", "Our DFT code, r²SCAN+U+rVV10 relaxation (10 atoms, 3×3×3 k-mesh, spin-polarised, 5 steps): 19 s on 4 vCPUs (Intel Xeon).", "Our DFT code, r²SCAN+U+rVV10 relaxation, 3 runs (spin-polarised, 2 steps): from 7 s (10 atoms, 5×5×5 k-mesh) to 18 s (20 atoms, 64 k-points) on 16 vCPUs (Intel Xeon), summing to 34 s.", "Our DFT code, r²SCAN+U+rVV10 single point (10 atoms, 3×3×3 k-mesh, light settings): 11 s on 4 vCPUs (Intel Xeon).", "Our DFT code, r²SCAN+U+rVV10 single point with band energies, 3 runs (20 atoms, spin-polarised): from 9 s (64 k-points, bands at 8 k-points) to 26 s (64 k-points, bands at 26 k-points) on 16 vCPUs, summing to 47 s.", "Our DFT code, r²SCAN+U+rVV10+SOC single point with band energies, 2 runs (20 atoms, 16 k-points): 26 s (with a search for the band edges over many further k-points) and 39 s (bands at 7 k-points) on 16 vCPUs.", "Together these used 50 vCPU-minutes."]}}